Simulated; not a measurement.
{"formula": "HgCd3S4", "space_group": "P-43m", "property": "orbital make-up of the electronic states", "method": {"name": "r²SCAN+rVV10, with Löwdin's projections of the states", "program": "our DFT code", "known_error": "In our tests on 61 crystals, our DFT code and VASP agreed within 0.05 eV on a centre and 1 point on a share nine times in ten, but another choice of orbitals often changes a share by 10 to 60% of itself, and typically moves a centre by 0.1 eV, or by 0.3 for an early metal's d and 0.7 for a metal's p."}, "notes": ["Our DFT code projects the states on free atoms' orbitals, made orthogonal by Löwdin's method, and our own script averages over energy, so counts and shares are approximate.", "A shell's centre is the mean energy of the middle 80% of its filled states, over all its element's atoms, and its marks are the means around their 10% and 90% points. Its count includes its share of the bonds, so a formally empty shell has one too.", "In our tests against measurement (in arXiv:1505.05245 and arXiv:2007.11150), r²SCAN put the d states of Zn and Cd 1.6 to 3.2 eV too high.", "Energies are from the valence-band top, and states are counted down to −17 eV. A shell may have gaps between its marks, so its centre is a mean and needn't be a level. Weight in a distant band can pull a mark far out, and the centre too.", "The shares of the highest filled and the lowest empty state are means over any states that are degenerate with them. Those within 0.3 eV can differ, since a flatter band nearby can outweigh that state.", "These states are calculated without spin–orbit coupling, which would split Hg 5d.", "The remaining notes are on the crystal's structure and ground state.", "Without spin–orbit coupling, a narrow gap in r²SCAN+rVV10 of a compound of Sb, Te, Hg or Tl can be too wide as well as too narrow."], "caution": "Some of these results are doubtful; see the notes after them.", "values": {"filled_shells": {"Hg 5d": {"electrons_per_atom": 10.0, "centre_eV": -6.09, "lower_mark_eV": -6.5, "upper_mark_eV": -4.6}, "Cd 4d": {"electrons_per_atom": 10.0, "centre_eV": -7.7, "lower_mark_eV": -8.0, "upper_mark_eV": -7.1}, "S 3p": {"electrons_per_atom": 5.2, "centre_eV": -2.18, "lower_mark_eV": -5.4, "upper_mark_eV": -0.7}}, "shares_within_0.3_eV_of_the_valence_band_top_percent": {"S 3p": 88, "Cd 4d": 5, "Hg 5d": 5, "the rest": 2}, "shares_within_0.3_eV_of_the_conduction_band_bottom_percent": {"S 3p": 12, "the rest": 87}, "shares_of_the_highest_filled_state_percent": {"S 3p": 89, "Cd 4d": 6, "Hg 5d": 5, "the rest": 1}, "shares_of_the_lowest_empty_state_percent": {"S 3p": 3, "the rest": 97}}, "structure": {"cell": {"a": 5.862}, "sites": [["Hg", "1a", 0, 0, 0], ["Cd", "3c", 0, 0.5, 0.5], ["S", "4e", 0.2518, 0.2518, 0.2518]], "relaxed_in": "r²SCAN+rVV10", "starting_structure": "a calculated one from the Alexandria database"}, "ground_state": {"method": "r²SCAN+rVV10", "program": "our DFT code", "energy_above_hull_meV_per_atom": 15, "magnetic_order": "none"}, "notes_on_the_results": {"notes": ["At the conduction-band bottom the band is so light that few k-points lie near it, so the shares within 0.3 eV of it may be off by 10 points.", "The rest of the states lies in shells that aren't named, such as most elements' outer s, or in no orbital, as between the atoms. At the conduction-band bottom it is so large that the named shells are a poor description. Most metals' empty p shells aren't projected on, so their neighbours' counts and shares take in part of that weight."]}, "run_times": {"this_property": ["Our DFT code, r²SCAN+rVV10 single point with density of states (8 atoms, 5×5×5 k-mesh, 10×10×10 k-mesh for the density of states): 13 s on 16 vCPUs (AMD EPYC)."]}}